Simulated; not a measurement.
{"material": "amorphous SiO₂/largely crystalline HfO₂ with an oxide layer of 75% Sr and 25% B", "family": "dipole layers between amorphous silica and largely crystalline hafnia", "design": {"dopant": "B", "codopant": "Sr", "share": 75}, "added_cations_1e14_per_cm2": {"B": 1.81, "Sr": 5.44}, "method": "Learned potentials made this structure. NEP89 quenched the two films, and PET-MAD relaxed them, and then, with every mass set to 25 u, melted the middle of the stack at 5000 K, held it at 3200 K for 4.5 ps, cooled it to 1400 K in 9 ps and then to 100 K, and relaxed it. r²SCAN at 500 eV (PAW, Γ point, dipole correction) then relaxed it for up to 12 steps, towards 0.12 eV/Å. Atoms tagged 0 stayed where the potentials put them, and those tagged 2 moved as one body. The undoped stacks' and crystalline oxides' values were calculated beforehand in the DFT code, with the same PAW files. A threshold shift is the vacuum step of a blank, which is the same stack with a layer of HfO₂, less this stack's.", "check_against_measurements": "This method missed its check: for six elements, differences between mean shifts were 0.32 V off, where 0.25 was allowed and predicting no change gives 0.44. That supports a large change's direction, and not its size. The other quantities are unchecked. No measured shift was compared for B. Measured with Sr alone, in other stacks: the most negative of five caps of unknown dose (Kirsch et al., Applied Physics Letters, 2008), whose shifts were 0.25 to 0.6 V in size (Sivasubramani et al., VLSI Symposium 2007).", "limits": "There is no silicon channel, gate metal or fixed charge, and the layer was put at the interface by hand. The potentials have no explicit long-range electrostatics. PET-MAD's energies favour large dipoles more than r²SCAN's do, so it probably exaggerates differences between layers. The slab's free faces can set its gap. The melt's height is fixed by an assumed volume for each oxide, which the added thickness mostly repeats.", "note": "This is one small glass. Its step scatters from glass to glass by 0.6 to 1.2 V, depending on the layer, so only the mean of many is a prediction. A state's shares are as the DFT code divides it among the atoms, and another division would give other shares.", "zero_of_the_shifts": "The blank only adds HfO₂ to HfO₂, which should shift nothing, yet its vacuum step lies 0.26 ± 0.05 V from that of the stack with no layer, for an unknown cause. So the zero of these shifts is unsure by about that much, and those from the blank were mostly more negative than the measured ones.", "threshold_shift_of_all_cells_V": {"mean": -0.932, "standard_error": 0.089, "cells": 127, "mean_from_the_stack_with_no_layer": -0.661}, "r2SCAN": {"vacuum_step_hafnia_less_silica_eV": -0.248, "slab_gap_eV": 4.218, "highest_filled_state_shares": {"O": 0.94, "Si": 0.04, "Hf": 0.0, "B": 0.0, "Sr": 0.01}, "lowest_empty_state_shares": {"O": 0.7, "Si": 0.22, "Hf": 0.01, "B": 0.0, "Sr": 0.07}, "threshold_shift_V": -0.854, "largest_force_left_eV_per_angstrom": 0.126, "dopants": {"B": {"effective_coordination_number": 2.97, "oxygen_bond_angstrom": 1.37, "share_of_its_oxygens_on_Si": 0.2, "share_of_its_oxygens_on_Hf": 0.6}, "Sr": {"effective_coordination_number": 4.53, "oxygen_bond_angstrom": 2.476, "share_of_its_oxygens_on_Si": 0.57, "share_of_its_oxygens_on_Hf": 0.48}}, "Si_O_Si_bridges": 43, "oxygens_on_one_Si": 9, "O_O_bonds": 0}, "structure_from_the_learned_potentials": {"cell_angstrom": [10.5, 10.5, 29.0], "elements": "O Si O Si O O Si Si O Si O Si O O O O Si O O O O Si Si O O O Si O O O O O Si O O O O Si O O O O Si O O Si Si Si O O O Si O O Si O O O O O O Si Si O O O O O Si Si Si Si O O O O O Hf O Hf O Hf O O O O Hf O O O Hf O O O Hf Hf O O O O O Hf O O O Hf O O O O O Hf Hf Hf Hf Hf Hf O O Hf O O O O Hf Hf O Hf O O Hf O Hf O O O O Hf Hf Hf O O O O B Sr O O O Sr O B O Sr O Sr O Sr Sr O O", "tags": "11000111100000111010100001100110101010001001010000001100100111111111110012121112111122121221121111122122122212211212212221221212222211112212121111111111111111111", "positions_angstrom": [[1.876, 9.888, 10.633], [7.35, 3.666, 10.851], [5.775, 4.204, 5.568], [0.482, 7.724, 6.212], [7.397, 4.171, 7.578], [2.879, 3.636, 9.95], [5.779, 10.112, 11.113], [1.55, 0.036, 12.108], [7.64, 4.939, 14.414], [7.151, 4.893, 6.132], [1.87, 5.605, 8.447], [2.647, 4.184, 8.458], [4.549, 8.046, 6.47], [10.038, 4.964, 7.443], [5.152, 1.071, 11.498], [7.303, 5.147, 10.168], [6.436, 6.476, 9.836], [0.224, 9.252, 5.667], [7.606, 7.666, 9.785], [6.677, 8.81, 7.582], [6.6, 3.465, 12.175], [1.114, 0.074, 6.12], [10.056, 5.0, 5.812], [2.691, 8.866, 8.373], [0.391, 0.531, 7.488], [1.124, 4.248, 11.752], [2.711, 3.979, 11.512], [0.072, 7.45, 7.787], [1.223, 1.496, 5.339], [10.23, 5.704, 9.976], [8.765, 0.904, 12.378], [8.544, 4.627, 5.308], [3.009, 8.917, 9.982], [0.797, 4.043, 5.332], [3.354, 2.841, 12.444], [3.434, 2.932, 5.623], [6.911, 10.189, 9.907], [5.918, 7.465, 7.101], [4.088, 4.281, 7.722], [10.306, 6.548, 5.33], [0.666, 9.644, 13.082], [8.363, 1.619, 7.673], [0.286, 5.98, 8.468], [9.202, 3.358, 11.102], [2.669, 10.062, 6.173], [8.944, 5.717, 14.066], [9.507, 0.617, 8.296], [7.537, 9.067, 8.928], [5.611, 6.534, 8.393], [2.092, 7.518, 6.16], [8.942, 9.605, 8.4], [4.738, 3.371, 6.526], [7.042, 2.617, 9.667], [9.75, 1.123, 9.814], [7.131, 2.637, 8.063], [1.788, 3.089, 7.585], [9.462, 5.588, 12.464], [5.706, 2.26, 7.296], [6.842, 6.506, 6.164], [8.936, 7.323, 14.188], [4.527, 9.378, 10.318], [9.721, 1.618, 11.349], [3.966, 6.844, 11.8], [5.438, 6.732, 11.06], [3.543, 5.266, 11.981], [2.9, 7.457, 10.703], [6.485, 9.466, 12.397], [0.784, 1.495, 11.838], [4.178, 1.47, 12.729], [10.177, 4.767, 11.311], [1.808, 2.898, 5.948], [3.081, 8.616, 6.808], [3.785, 8.422, 17.956], [1.95, 9.088, 23.688], [8.933, 9.993, 16.04], [5.45, 9.086, 23.684], [5.477, 5.51, 19.952], [0.314, 6.857, 19.538], [10.266, 8.497, 18.476], [3.701, 2.688, 23.25], [9.115, 2.876, 19.728], [3.605, 1.689, 19.578], [7.377, 8.491, 18.29], [10.237, 5.121, 15.021], [3.703, 4.158, 21.86], [7.202, 4.157, 21.869], [5.296, 4.172, 18.073], [1.959, 6.645, 23.633], [0.227, 0.587, 17.951], [0.2, 4.161, 21.872], [7.2, 2.684, 23.255], [3.025, 0.294, 12.802], [5.286, 0.25, 20.006], [8.95, 6.644, 23.64], [3.734, 6.968, 19.49], [0.144, 1.669, 19.643], [3.619, 0.434, 18.006], [5.357, 10.3, 16.226], [1.966, 5.5, 20.017], [1.954, 3.837, 23.68], [7.204, 1.432, 21.669], [5.493, 9.625, 18.315], [3.709, 6.686, 21.674], [0.193, 1.435, 21.674], [0.799, 6.017, 17.81], [5.453, 5.275, 22.157], [0.198, 9.406, 21.875], [7.203, 6.684, 21.678], [6.964, 5.656, 17.765], [3.699, 9.406, 21.868], [8.948, 3.835, 23.688], [8.843, 9.935, 17.997], [1.972, 4.388, 18.192], [3.702, 7.937, 23.261], [1.957, 9.523, 18.248], [0.2, 7.94, 23.268], [8.95, 5.276, 22.164], [1.952, 0.318, 20.028], [5.452, 1.392, 23.62], [7.2, 7.936, 23.264], [3.699, 1.431, 21.669], [8.944, 0.295, 20.008], [7.202, 9.404, 21.87], [5.452, 6.642, 23.634], [4.314, 1.596, 16.232], [0.199, 2.688, 23.258], [7.134, 0.631, 18.113], [5.451, 0.02, 22.151], [0.202, 6.687, 21.683], [8.948, 9.087, 23.692], [1.949, 0.023, 22.157], [5.448, 3.834, 23.681], [7.07, 6.821, 19.503], [5.437, 8.053, 19.776], [3.538, 2.961, 17.853], [8.938, 6.076, 19.932], [1.949, 1.396, 23.625], [8.949, 0.024, 22.158], [7.354, 1.945, 19.59], [1.953, 5.277, 22.158], [0.661, 3.636, 16.708], [8.946, 1.393, 23.631], [5.408, 2.786, 19.582], [3.702, 5.537, 17.984], [7.864, 4.589, 17.587], [5.463, 4.432, 13.968], [4.017, 7.467, 13.241], [5.313, 3.431, 16.192], [2.7, 1.218, 15.392], [0.458, 0.822, 15.449], [5.018, 1.615, 14.099], [10.176, 4.468, 16.258], [9.056, 4.772, 17.01], [7.123, 0.336, 14.37], [7.322, 3.418, 18.021], [10.312, 7.603, 16.098], [2.004, 8.066, 19.71], [8.948, 8.69, 12.244], [3.456, 9.15, 14.837], [1.768, 2.885, 19.573], [1.574, 9.176, 16.348]]}, "structure_after_r2SCAN": {"cell_angstrom": [10.5, 10.5, 29.0], "elements": "O Si O Si O O Si Si O Si O Si O O O O Si O O O O Si Si O O O Si O O O O O Si O O O O Si O O O O Si O O Si Si Si O O O Si O O Si O O O O O O Si Si O O O O O Si Si Si Si O O O O O Hf O Hf O Hf O O O O Hf O O O Hf O O O Hf Hf O O O O O Hf O O O Hf O O O O O Hf Hf Hf Hf Hf Hf O O Hf O O O O Hf Hf O Hf O O Hf O Hf O O O O Hf Hf Hf O O O O B Sr O O O Sr O B O Sr O Sr O Sr Sr O O", "tags": "11000111100000111010100001100110101010001001010000001100100111111111110012121112111122121221121111122122122212211212212221221212222211112212121111111111111111111", "positions_angstrom": [[1.94, 10.1, 10.556], [7.351, 3.669, 10.853], [5.775, 4.204, 5.568], [0.482, 7.724, 6.212], [7.397, 4.171, 7.578], [2.774, 3.64, 9.939], [5.7, 10.262, 11.049], [1.511, 0.118, 12.054], [7.534, 5.243, 14.329], [7.151, 4.893, 6.132], [1.87, 5.605, 8.447], [2.647, 4.184, 8.458], [4.549, 8.046, 6.47], [10.038, 4.964, 7.443], [4.96, 1.195, 11.337], [7.218, 5.153, 10.193], [6.401, 6.501, 9.847], [0.224, 9.252, 5.667], [7.582, 7.675, 9.788], [6.677, 8.81, 7.582], [6.688, 3.412, 12.213], [1.114, 0.074, 6.12], [10.056, 5.0, 5.812], [2.691, 8.866, 8.373], [0.391, 0.531, 7.488], [1.016, 4.401, 11.76], [2.576, 4.097, 11.465], [0.072, 7.45, 7.787], [1.223, 1.496, 5.339], [10.171, 5.781, 9.935], [8.713, 1.084, 12.285], [8.544, 4.627, 5.308], [3.006, 9.04, 9.957], [0.797, 4.043, 5.332], [3.184, 2.937, 12.335], [3.434, 2.932, 5.623], [6.933, 10.21, 9.915], [5.918, 7.465, 7.101], [4.088, 4.281, 7.722], [10.306, 6.548, 5.33], [0.545, 9.674, 12.873], [8.363, 1.619, 7.673], [0.286, 5.98, 8.468], [9.189, 3.451, 11.026], [2.669, 10.062, 6.173], [8.808, 6.049, 13.938], [9.507, 0.617, 8.296], [7.537, 9.067, 8.928], [5.611, 6.534, 8.393], [2.092, 7.518, 6.16], [8.942, 9.605, 8.4], [4.738, 3.371, 6.526], [7.036, 2.624, 9.664], [9.788, 1.167, 9.786], [7.131, 2.637, 8.063], [1.788, 3.089, 7.585], [9.286, 5.757, 12.348], [5.706, 2.26, 7.296], [6.842, 6.506, 6.164], [8.74, 7.65, 13.968], [4.55, 9.444, 10.206], [9.725, 1.742, 11.288], [3.911, 6.946, 11.784], [5.389, 6.804, 11.049], [3.452, 5.375, 11.839], [2.843, 7.636, 10.759], [6.327, 9.721, 12.406], [0.758, 1.609, 11.841], [4.042, 1.616, 12.621], [10.079, 4.906, 11.292], [1.808, 2.898, 5.948], [3.081, 8.616, 6.808], [3.663, 9.159, 17.551], [1.797, 9.932, 23.273], [8.892, 10.604, 15.649], [5.298, 9.93, 23.269], [5.314, 6.31, 19.551], [0.177, 7.628, 19.097], [10.165, 9.25, 18.021], [3.548, 3.532, 22.835], [8.951, 3.672, 19.328], [3.461, 2.486, 19.195], [7.274, 9.274, 17.961], [10.152, 5.541, 14.822], [3.55, 5.002, 21.444], [7.05, 5.0, 21.453], [5.154, 4.926, 17.68], [1.806, 7.489, 23.217], [0.112, 1.33, 17.546], [0.047, 5.004, 21.456], [7.047, 3.528, 22.839], [2.936, 0.4, 12.857], [5.184, 1.085, 19.598], [8.797, 7.488, 23.224], [3.596, 7.744, 19.083], [0.003, 2.507, 19.206], [3.463, 1.196, 17.638], [5.198, 10.843, 15.942], [1.829, 6.306, 19.608], [1.801, 4.68, 23.265], [7.052, 2.275, 21.253], [5.397, 10.384, 17.969], [3.556, 7.53, 21.259], [0.04, 2.278, 21.258], [0.743, 6.811, 17.361], [5.3, 6.119, 21.741], [0.045, 10.25, 21.459], [7.05, 7.528, 21.262], [6.757, 6.461, 17.359], [3.546, 10.25, 21.452], [8.796, 4.679, 23.273], [8.744, 10.688, 17.605], [1.863, 5.154, 17.865], [3.549, 8.781, 22.846], [1.798, 10.313, 17.88], [0.047, 8.783, 22.852], [8.798, 6.12, 21.749], [1.797, 1.12, 19.617], [5.299, 2.236, 23.205], [7.048, 8.78, 22.849], [3.546, 2.275, 21.253], [8.813, 1.103, 19.578], [7.05, 10.247, 21.454], [5.299, 7.486, 23.218], [4.122, 2.267, 15.896], [0.046, 3.532, 22.843], [7.03, 1.405, 17.652], [5.299, 0.864, 21.736], [0.05, 7.531, 21.267], [8.796, 9.931, 23.277], [1.796, 0.867, 21.742], [5.295, 4.678, 23.266], [6.92, 7.605, 19.119], [5.288, 8.84, 19.398], [3.386, 3.752, 17.519], [8.794, 6.877, 19.518], [1.796, 2.24, 23.21], [8.796, 0.867, 21.742], [7.211, 2.719, 19.16], [1.801, 6.12, 21.743], [0.38, 4.259, 16.722], [8.794, 2.237, 23.216], [5.28, 3.582, 19.188], [3.586, 6.322, 17.554], [7.696, 5.422, 17.226], [5.404, 4.809, 13.659], [4.047, 7.447, 13.266], [5.177, 4.017, 15.86], [2.492, 2.416, 15.058], [0.419, 1.472, 15.031], [4.916, 1.952, 13.908], [10.017, 5.131, 16.144], [8.931, 5.693, 16.785], [7.057, 0.9, 14.194], [7.186, 4.22, 17.604], [10.31, 8.361, 15.596], [1.859, 8.851, 19.306], [8.742, 9.003, 12.099], [3.666, 9.182, 14.957], [1.652, 3.684, 19.279], [1.576, 9.975, 15.936]]}, "run_times": ["melt and quench of 2 cells with the learned potential PET-MAD, 64 runs (161 atoms): 2,542 to 6,473 s each on 4 vCPUs (AMD EPYC, Intel Xeon).", "r²SCAN relaxation, 127 runs (161 atoms): 115 to 875 s each on 16 vCPUs (AMD EPYC, Intel Xeon).", "HSE06 single point, 4 runs (161 atoms): 391 to 465 s each on 16 vCPUs (AMD EPYC)."]}